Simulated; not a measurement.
{"formula": "Cs3TlFe2Cl8", "space_group": "C2", "property": "magnetic ground state among collinear orders", "method": {"name": "r²SCAN+U+rVV10 (U = 2.5 eV on Fe)", "program": "dft", "known_error": "On oxides and halides with a U in our tests, it told rightly whether a magnet has a net moment or is an antiferromagnet in 158 of 184, missed measured ordered moments by 0.3 μB on average, and gave an order to 10 of 11 that really have none. Its competing phases and elements may have used any of our builds. Put on one zero, their energies agreed within 0.13 meV per atom in nine of ten, but about one magnetic run in fifty ended in another state."}, "notes": ["The moments are spins alone, and a site's is that within a sphere whose radius is about 0.4 of its atom's shortest bond.", "A label such as Cl4 counts that element's sites, in the structure's order.", "The values with spin–orbit coupling rest on a further run, with no atom moved and the spins started along c. All the others leave it out.", "In our tests on five chlorides and bromides, the gap in r²SCAN with a U was up to 1.5 eV too narrow.", "With a U, an order of the d orbitals can distort a crystal far more than it really does."], "caution": "Some of these results are doubtful; see the notes after them.", "values": {"magnetic_order": "antiferromagnetic", "kind_of_order_is_decided_in_this_method": true, "net_moment_μB_per_formula_unit": 0.0, "site_moments_μB": {"Fe": [3.48, -3.48], "Cl4": [0.04, -0.04], "Cl3": [0.03, -0.03], "Cl2": [0.03, -0.03], "Cl1": [0.04, -0.04]}, "with_spin_orbit": {"sizes_of_spin_moments_μB": {"Fe": 3.48}}, "without_it_on_the_same_k_points": {"sizes_of_spin_moments_μB": {"Fe": 3.48}}, "list_of_orders": [{"order": "spins opposed in all of the Fe–Fe pairs at 5.52 Å, none at 5.64 Å and all at 7.22 Å", "energy_meV_per_magnetic_atom": -2.4}, {"order": "the ground state's order (spins opposed in all of the Fe–Fe pairs at 5.52 Å, all at 5.64 Å and all at 7.22 Å)", "energy_meV_per_magnetic_atom": -2.4}, {"order": "spins opposed in all of the Fe–Fe pairs at 5.52 Å, none at 5.64 Å and none at 7.22 Å", "energy_meV_per_magnetic_atom": -2.0}, {"order": "spins opposed in all of the Fe–Fe pairs at 5.52 Å, all at 5.64 Å and none at 7.22 Å", "energy_meV_per_magnetic_atom": -1.9}, {"order": "parallel spins", "energy_meV_per_magnetic_atom": 0}]}, "structure": {"cell": {"a": 12.868, "b": 7.475, "c": 9.431, "beta": 91.54}, "sites": [["Cs", "2a", 0, 0, 0], ["Cs", "4c", 0.1762, 0.5542, 0.3417], ["Tl", "2b", 0, 0.1107, 0.5], ["Fe", "4c", 0.1676, 0.574, 0.813], ["Cl", "4c", 0.0494, 0.3475, 0.7779], ["Cl", "4c", 0.0822, 0.801, 0.6745], ["Cl", "4c", 0.1878, 0.0205, 0.3269], ["Cl", "4c", 0.2244, 0.7239, 0.0106]], "relaxed_in": "r²SCAN+U+rVV10 (U = 2.5 eV on Fe)", "starting_structure": "a calculated one from the Alexandria database"}, "ground_state": {"method": "r²SCAN+U+rVV10", "program": "dft", "energy_above_hull_meV_per_atom": 58}, "notes_on_the_results": {"notes": ["By their coarse meshes of k-points, the list's energies can be several meV off.", "The crystal's relaxation moved far from the starting structure.", "The crystal's relaxation began in space group P-3m1 with 14 atoms in the primitive cell, and didn't keep that symmetry.", "Spins are opposed in all of the Fe–Fe pairs at 5.52 Å and in all at 5.64 Å. The spins form alternating (001) layers, 3.5 to 5.9 Å apart.", "This is the lowest state found from ten collinear starts. The list's distances and energies, per Fe, are from rougher runs with fewer k-points, on the structure relaxed from parallel spins. With the full k-points, and relaxed only where that promised a gain, this state lies 2.4 meV per Fe below parallel spins. Relaxing this order promised next to no gain, so its structure is the one to which the parallel start relaxed. The order that is lowest in the list has no final run to set against this one, so the pattern of the opposed spins is in doubt. The list leaves out further states, from −1.4 up.", "The electrons with a U may settle in several states, and this is the lowest that a search found in this cell. The orbitals with a U have less symmetry than the starting structure, and the atoms were free to follow. A run that starts from free atoms' orbitals, with high parallel spins, ends instead in a metal. That lies 106 meV per atom above the lowest state that a search of the orbitals finds, with both on a starting guess that a learned potential had relaxed and DFT hadn't."]}}